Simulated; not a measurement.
{"formula": "La2InRhO6", "space_group": "P2_1/c", "property": "electric field gradients and quadrupole couplings", "method": {"name": "r²SCAN", "program": "dft", "known_error": "In our tests on 74 crystals, 83 quadrupole couplings of various elements lay typically 10% from the measured ones, and within 25% four times in five, though small ones can be far off."}, "notes": ["The gradients are for atoms at rest. Vzz is the tensor's principal value of largest size. A coupling is the size of eQVzz/h, for the isotope's tabulated quadrupole moment Q (Stone, IAEA, INDC(NDS)-0833, 2021). A site's number counts its element's sites in the structure's order.", "Spin–orbit coupling is left out, which can move the gradients at and beside In. In our tests it moved some heavy elements' by next to nothing, and Bi's in Bi₂Se₃ by over half.", "The remaining notes are on the crystal's structure and ground state.", "The gap of an oxide of Zn, Cd, In or tetravalent Sn in r²SCAN is often half the real one."], "values": {"sites": {"La": {"Vzz_1e21_V_per_m2": -12.1, "asymmetry": 0.08, "isotope": "139La", "quadrupole_coupling_size_MHz": 60.3, "highest_NQR_line_MHz": 12.9}, "In": {"Vzz_1e21_V_per_m2": -1.56, "asymmetry": 0.38, "Vzz_axis": "at 31° to its shortest bond (to O)", "isotope": "115In", "quadrupole_coupling_size_MHz": 29.1, "highest_NQR_line_MHz": 4.79}, "Rh": {"Vzz_1e21_V_per_m2": -1.09, "asymmetry": 0.73}, "O1": {"Vzz_1e21_V_per_m2": 8.99, "asymmetry": 0.14, "isotope": "17O", "quadrupole_coupling_size_MHz": 5.57, "highest_NQR_line_MHz": 1.66}, "O2": {"Vzz_1e21_V_per_m2": 9.06, "asymmetry": 0.05, "isotope": "17O", "quadrupole_coupling_size_MHz": 5.61, "highest_NQR_line_MHz": 1.68}, "O3": {"Vzz_1e21_V_per_m2": 8.92, "asymmetry": 0.07, "isotope": "17O", "quadrupole_coupling_size_MHz": 5.52, "highest_NQR_line_MHz": 1.65}}}, "structure": {"cell": {"a": 5.643, "b": 5.835, "c": 9.778, "beta": 124.56}, "sites": [["La", "4e", 0.2655, 0.0552, 0.7503], ["In", "2a", 0, 0, 0], ["Rh", "2d", 0.5, 0, 0.5], ["O", "4e", 0.1543, 0.0326, 0.2562], ["O", "4e", 0.257, 0.698, 0.0524], ["O", "4e", 0.3612, 0.2071, 0.0543]], "relaxed_in": "r²SCAN", "starting_structure": "a calculated one from the Alexandria database"}, "ground_state": {"method": "r²SCAN", "program": "dft", "energy_above_hull_meV_per_atom": 13, "magnetic_order": "none"}, "notes_on_the_results": {"notes": ["By Löwdin's projections, In's p orbital along the axis of Vzz holds 0.45 electrons, and the two across it 0.43 each on average. These counts move charge from anions to cations, so they compare only between sites with like neighbours, and to about 0.03 electron. In our tests an imbalance of under 0.2 electron followed the gradient poorly."]}, "run_times": {"this_property": ["r²SCAN single point with electric field gradients (20 atoms, 150 k-points): 11 s on 16 vCPUs (AMD EPYC).", "r²SCAN single point (20 atoms, 150 k-points): 16 s on 16 vCPUs (AMD EPYC).", "Together these used 7.2 vCPU-minutes."]}}